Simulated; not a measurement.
{"formula": "CaAu2SiTe4", "space_group": "I222", "property": "infrared spectrum", "method": {"name": "r²SCAN+rVV10, from the harmonic vibrations at Γ and the Born charges, with the response to a field in r²SCAN", "program": "dft", "known_error": "In our tests of r²SCAN on 200 measured infrared and Raman lines of 41 crystals, half of the frequencies were within 1.6% and nine in ten within 7%, soft ones worst, but no intensity was compared with a measurement."}, "notes": ["By symmetry, the optical modes are 4A, seen in Raman spectra alone; and 6B1 + 5B2 + 6B3, seen in both Raman and infrared spectra.", "Only a few kinds of bond are examined in naming a mode's motion, so it may also stretch others.", "The lines are at their harmonic, transverse frequencies. Stability away from Γ wasn't calculated. Intensities are areas, averaged over directions and for a mole of the formula as it's written. A relative one has the largest as 100, and is null where symmetry forbids the line. Brackets give the direction of the field that is absorbed. Only the main shares of the kinetic energy are given.", "The values leave out spin–orbit coupling.", "The remaining notes are on the crystal's structure and ground state.", "Without spin–orbit coupling, a narrow gap in r²SCAN+rVV10 of a compound of Sb, Te, Hg or Tl can be too wide as well as too narrow."], "caution": "Some of these results are doubtful; see the notes after them.", "structure": {"cell": {"a": 7.111, "b": 7.618, "c": 9.038}, "sites": [["Ca", "2a", 0, 0, 0], ["Au", "4h", 0.5, 0.3025, 0], ["Si", "2d", 0, 0.5, 0], ["Te", "8k", 0.2022, 0.31, 0.1677]], "relaxed_in": "r²SCAN+rVV10", "starting_structure": "a calculated one from the Alexandria database"}, "values": {"infrared_active_lines": 17, "strongest_line_cm-1": 329, "its_intensity_km_per_mol": 370, "total_intensity_km_per_mol": 1238, "highest_polar_longitudinal_frequency_cm-1": 357, "lines": [{"frequency_cm-1": 17, "symmetry": "B1 (∥ c)", "relative_intensity": 8, "raman_active": true, "kinetic_energy": "Te 54%, Ca 33%"}, {"frequency_cm-1": 17, "symmetry": "B3 (∥ a)", "relative_intensity": 5, "raman_active": true, "kinetic_energy": "Te 58%, Ca 36%"}, {"frequency_cm-1": 38, "symmetry": "B3 (∥ a)", "relative_intensity": 0, "raman_active": true, "kinetic_energy": "Au 91%"}, {"frequency_cm-1": 46, "symmetry": "B1 (∥ c)", "relative_intensity": 2, "raman_active": true, "kinetic_energy": "Au 62%, Te 33%"}, {"frequency_cm-1": 47, "symmetry": "B2 (∥ b)", "relative_intensity": 0, "raman_active": true, "kinetic_energy": "Au 59%, Te 35%"}, {"frequency_cm-1": 58, "symmetry": "A", "relative_intensity": null, "raman_active": true, "kinetic_energy": "Au 100%"}, {"frequency_cm-1": 66, "symmetry": "B1 (∥ c)", "relative_intensity": 1, "raman_active": true, "kinetic_energy": "Te 56%, Au 37%"}, {"frequency_cm-1": 95, "symmetry": "B2 (∥ b)", "relative_intensity": 0, "raman_active": true, "kinetic_energy": "Te 87%"}, {"frequency_cm-1": 96, "symmetry": "A", "relative_intensity": null, "raman_active": true, "kinetic_energy": "Te 100%"}, {"frequency_cm-1": 97, "symmetry": "B3 (∥ a)", "relative_intensity": 1, "raman_active": true, "kinetic_energy": "Te 79%"}, {"frequency_cm-1": 122, "symmetry": "B3 (∥ a)", "relative_intensity": 25, "raman_active": true, "kinetic_energy": "Ca 57%, Te 42%"}, {"frequency_cm-1": 128, "symmetry": "B1 (∥ c)", "relative_intensity": 34, "raman_active": true, "kinetic_energy": "Ca 59%, Te 41%"}, {"frequency_cm-1": 141, "symmetry": "A", "relative_intensity": null, "raman_active": true, "kinetic_energy": "Te 100%"}, {"frequency_cm-1": 144, "symmetry": "B2 (∥ b)", "relative_intensity": 0, "raman_active": true, "kinetic_energy": "Te 100%", "motion": "stretches Au–Te"}, {"frequency_cm-1": 146, "symmetry": "A", "relative_intensity": null, "raman_active": true, "kinetic_energy": "Te 100%"}, {"frequency_cm-1": 183, "symmetry": "B3 (∥ a)", "relative_intensity": 8, "raman_active": true, "kinetic_energy": "Au 51%, Te 49%", "motion": "stretches Au–Te"}, {"frequency_cm-1": 186, "symmetry": "B1 (∥ c)", "relative_intensity": 4, "raman_active": true, "kinetic_energy": "Te 52%, Au 48%", "motion": "stretches Au–Te"}, {"frequency_cm-1": 191, "symmetry": "B2 (∥ b)", "relative_intensity": 88, "raman_active": true, "kinetic_energy": "Ca 85%"}, {"frequency_cm-1": 329, "symmetry": "B3 (∥ a)", "relative_intensity": 100, "raman_active": true, "kinetic_energy": "Si 89%", "motion": "stretches Si–Te"}, {"frequency_cm-1": 342, "symmetry": "B2 (∥ b)", "relative_intensity": 33, "raman_active": true, "kinetic_energy": "Si 88%", "motion": "stretches Si–Te"}, {"frequency_cm-1": 353, "symmetry": "B1 (∥ c)", "relative_intensity": 25, "raman_active": true, "kinetic_energy": "Si 88%", "motion": "stretches Si–Te"}]}, "ground_state": {"method": "r²SCAN+rVV10", "program": "dft", "energy_above_hull_meV_per_atom": 96, "magnetic_order": "none"}, "notes_on_the_results": {"notes": ["The second strongest line, at 191 cm⁻¹, is 88% as strong as the strongest, so a small error could make them change places.", "The Born charges, as means over directions and each element's atoms, are 2.65 for Ca, 0.41 for Au, 2.10 for Si and −1.39 for Te. A line's dipole needn't follow from the mean Born charges, since their principal values run from 2.12 to 3.28 for Ca, from −0.08 to 1.01 for Au, from 1.38 to 2.95 for Si and from −1.85 to −1.03 for Te.", "The polar mode at 17 cm⁻¹ is so soft that a small error in the forces would move it far.", "The lowest vibration at Γ, at 17 cm⁻¹, is too near zero to tell whether the crystal would distort.", "In this method a strain lowers the structure's energy, so it is mechanically unstable, and these values are for it undistorted."]}, "run_times": {"this_property": ["r²SCAN+rVV10 finite-difference Γ-point phonons with their ground state, 2 runs (8 atoms): 3.0 min (144 k-points) and 6.5 min (9×9×9 k-mesh) on 16 vCPUs (Intel Xeon).", "r²SCAN DFPT permittivity and Born charges with their ground state (8 atoms, 144 k-points, further k-points of its own for the field's response): 73 s on 16 vCPUs (Intel Xeon).", "Together these used 2.9 vCPU-hours."]}}